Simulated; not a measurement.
{"series": "Wet etching by HF, with 3 further water molecules: Si–H, with OH or F on the centre", "what_changes": "the number of F groups on the centre", "about": "These values are gathered from the members' own records, and the series may have further members that aren't given here. A pair of members is compared in the methods that have both. The methods disagree on it if two put it in opposite orders, each by more than any stated margin, and it's otherwise too close to tell if one is within that margin. Signs are counted likewise. A percentage is null where the mean size is within the margin. Agreement between methods doesn't show that they're right.", "quantities": [{"quantity": "the free-energy barrier at 25 °C, in kJ/mol, as the largest rise from the separate reactants, their complex or an intermediate", "methods_and_checks": ["Each cluster is a free molecule, whose name gives the bond that breaks after a dash, or as atoms 1 and 2 of its SMILES, and one step's rate isn't a film's etch rate. The functionals' values are def2-TZVPD single points by PySCF 2.15.1, in SMD water unless another continuum is named, on B3LYP-D4's structures, which a learned potential proposed, and with B3LYP-D4's vibrations. Any CCSD(T) is Psi4 1.11's DLPNO, with MP2's correction to the basis limit and ωB97M-V's solvation. The separate reactants are the cluster alone, and the etchant with its waters, each at 1 mol/L but for water, which is pure. Every method's barrier is along the path whose top is the lowest found by ωB97M-V, though it may start from a minimum beside that path, and every method's highest free energy is on that same path, which needn't be the lowest by the other methods. These calculations missed their check against measurements. ωB97M-V's barriers are 13 kJ/mol (17%) off on average for molecules in water, and order 49 of 53 clearly different pairs rightly, but its differences are about as far off as the measured ones are large. Against films' etch rates it's 27 kJ/mol (30%) off for Si, Ge and their compounds, and 44 (54%) too low for metals' oxides. It orders only 24 of 35 clear pairs of films rightly, and wrongly makes nitride faster than silica in dilute HF, and Ge slower than Si in H₂O₂."], "members": [{"member": "Si(OH)₃–H", "note": "Associative.", "ωB97M-V": 72.1, "PBE0-D3(BJ)": 65.7, "r²SCAN-D4": 50.8, "LC-ωPBE-D3(BJ)": 75.8, "CCSD(T)": 77.0, "ωB97M-V in C-PCM": 77.9}, {"member": "Si(OH)₂F–H", "note": "Associative.", "ωB97M-V": 71.2, "PBE0-D3(BJ)": 65.3, "r²SCAN-D4": 50.1, "LC-ωPBE-D3(BJ)": 75.3, "CCSD(T)": 76.0, "ωB97M-V in C-PCM": 75.7}, {"member": "Si(OH)F₂–H", "note": "Associative.", "ωB97M-V": 63.7, "PBE0-D3(BJ)": 57.2, "r²SCAN-D4": 42.4, "LC-ωPBE-D3(BJ)": 66.0, "CCSD(T)": 69.3, "ωB97M-V in C-PCM": 68.3}, {"member": "SiF₃–H", "note": "Associative.", "ωB97M-V": 48.3, "PBE0-D3(BJ)": 48.2, "r²SCAN-D4": 34.2, "LC-ωPBE-D3(BJ)": 47.8, "CCSD(T)": 59.6, "ωB97M-V in C-PCM": 60.7}], "agreement": {"margin": 4.0, "all methods": {"on_each_member's_sign": {"agree": 4, "disagree": 0}, "on_each_pair's_order": {"agree": 5, "disagree": 0, "too_close_to_tell": 1}}, "PBE0-D3(BJ) against ωB97M-V": {"on_each_member's_sign": {"agree": 4, "disagree": 0}, "on_each_pair's_order": {"agree": 5, "disagree": 0, "too_close_to_tell": 1}, "mean_difference": -4.72, "mean_absolute_difference_as_percent_of_the_mean_size": 7.4, "mean_absolute_difference_in_changes_between_members_as_percent_of_their_mean_size": 25.0}, "r²SCAN-D4 against ωB97M-V": {"on_each_member's_sign": {"agree": 4, "disagree": 0}, "on_each_pair's_order": {"agree": 5, "disagree": 0, "too_close_to_tell": 1}, "mean_difference": -19.4, "mean_absolute_difference_as_percent_of_the_mean_size": 30.5, "mean_absolute_difference_in_changes_between_members_as_percent_of_their_mean_size": 27.6}, "LC-ωPBE-D3(BJ) against ωB97M-V": {"on_each_member's_sign": {"agree": 4, "disagree": 0}, "on_each_pair's_order": {"agree": 5, "disagree": 0, "too_close_to_tell": 1}, "mean_difference": 2.4, "mean_absolute_difference_as_percent_of_the_mean_size": 4.2, "mean_absolute_difference_in_changes_between_members_as_percent_of_their_mean_size": 19.3}, "CCSD(T) against ωB97M-V": {"on_each_member's_sign": {"agree": 4, "disagree": 0}, "on_each_pair's_order": {"agree": 5, "disagree": 0, "too_close_to_tell": 1}, "mean_difference": 6.65, "mean_absolute_difference_as_percent_of_the_mean_size": 10.4, "mean_absolute_difference_in_changes_between_members_as_percent_of_their_mean_size": 25.6}, "ωB97M-V in C-PCM against ωB97M-V": {"on_each_member's_sign": {"agree": 4, "disagree": 0}, "on_each_pair's_order": {"agree": 5, "disagree": 0, "too_close_to_tell": 1}, "mean_difference": 6.83, "mean_absolute_difference_as_percent_of_the_mean_size": 10.7, "mean_absolute_difference_in_changes_between_members_as_percent_of_their_mean_size": 31.6}}}, {"quantity": "the path's highest free energy above the separate reactants at 25 °C, in kJ/mol", "methods_and_checks": ["Each cluster is a free molecule, whose name gives the bond that breaks after a dash, or as atoms 1 and 2 of its SMILES, and one step's rate isn't a film's etch rate. The functionals' values are def2-TZVPD single points by PySCF 2.15.1, in SMD water unless another continuum is named, on B3LYP-D4's structures, which a learned potential proposed, and with B3LYP-D4's vibrations. Any CCSD(T) is Psi4 1.11's DLPNO, with MP2's correction to the basis limit and ωB97M-V's solvation. The separate reactants are the cluster alone, and the etchant with its waters, each at 1 mol/L but for water, which is pure. Every method's barrier is along the path whose top is the lowest found by ωB97M-V, though it may start from a minimum beside that path, and every method's highest free energy is on that same path, which needn't be the lowest by the other methods. These calculations missed their check against measurements. ωB97M-V's barriers are 13 kJ/mol (17%) off on average for molecules in water, and order 49 of 53 clearly different pairs rightly, but its differences are about as far off as the measured ones are large. Against films' etch rates it's 27 kJ/mol (30%) off for Si, Ge and their compounds, and 44 (54%) too low for metals' oxides. It orders only 24 of 35 clear pairs of films rightly, and wrongly makes nitride faster than silica in dilute HF, and Ge slower than Si in H₂O₂."], "members": [{"member": "Si(OH)₃–H", "ωB97M-V": 72.1, "PBE0-D3(BJ)": 65.7, "r²SCAN-D4": 50.8, "LC-ωPBE-D3(BJ)": 75.8, "CCSD(T)": 77.0, "ωB97M-V in C-PCM": 77.9}, {"member": "Si(OH)₂F–H", "ωB97M-V": 71.2, "PBE0-D3(BJ)": 65.3, "r²SCAN-D4": 50.1, "LC-ωPBE-D3(BJ)": 75.3, "CCSD(T)": 76.0, "ωB97M-V in C-PCM": 75.7}, {"member": "Si(OH)F₂–H", "ωB97M-V": 63.7, "PBE0-D3(BJ)": 57.2, "r²SCAN-D4": 42.4, "LC-ωPBE-D3(BJ)": 66.0, "CCSD(T)": 69.3, "ωB97M-V in C-PCM": 68.3}, {"member": "SiF₃–H", "ωB97M-V": 47.3, "PBE0-D3(BJ)": 48.2, "r²SCAN-D4": 29.5, "LC-ωPBE-D3(BJ)": 47.8, "CCSD(T)": 59.6, "ωB97M-V in C-PCM": 60.7}], "agreement": {"margin": 4.0, "all methods": {"on_each_member's_sign": {"agree": 4, "disagree": 0}, "on_each_pair's_order": {"agree": 5, "disagree": 0, "too_close_to_tell": 1}}, "PBE0-D3(BJ) against ωB97M-V": {"on_each_member's_sign": {"agree": 4, "disagree": 0}, "on_each_pair's_order": {"agree": 5, "disagree": 0, "too_close_to_tell": 1}, "mean_difference": -4.47, "mean_absolute_difference_as_percent_of_the_mean_size": 7.7, "mean_absolute_difference_in_changes_between_members_as_percent_of_their_mean_size": 27.7}, "r²SCAN-D4 against ωB97M-V": {"on_each_member's_sign": {"agree": 4, "disagree": 0}, "on_each_pair's_order": {"agree": 5, "disagree": 0, "too_close_to_tell": 1}, "mean_difference": -20.4, "mean_absolute_difference_as_percent_of_the_mean_size": 32.0, "mean_absolute_difference_in_changes_between_members_as_percent_of_their_mean_size": 13.1}, "LC-ωPBE-D3(BJ) against ωB97M-V": {"on_each_member's_sign": {"agree": 4, "disagree": 0}, "on_each_pair's_order": {"agree": 5, "disagree": 0, "too_close_to_tell": 1}, "mean_difference": 2.65, "mean_absolute_difference_as_percent_of_the_mean_size": 4.2, "mean_absolute_difference_in_changes_between_members_as_percent_of_their_mean_size": 14.9}, "CCSD(T) against ωB97M-V": {"on_each_member's_sign": {"agree": 4, "disagree": 0}, "on_each_pair's_order": {"agree": 5, "disagree": 0, "too_close_to_tell": 1}, "mean_difference": 6.9, "mean_absolute_difference_as_percent_of_the_mean_size": 10.9, "mean_absolute_difference_in_changes_between_members_as_percent_of_their_mean_size": 28.3}, "ωB97M-V in C-PCM against ωB97M-V": {"on_each_member's_sign": {"agree": 4, "disagree": 0}, "on_each_pair's_order": {"agree": 5, "disagree": 0, "too_close_to_tell": 1}, "mean_difference": 7.08, "mean_absolute_difference_as_percent_of_the_mean_size": 11.1, "mean_absolute_difference_in_changes_between_members_as_percent_of_their_mean_size": 34.1}}}, {"quantity": "the free energy of the whole reaction with the neutral reagent, between separate molecules with no explicit water at 25 °C, in kJ/mol", "methods_and_checks": ["Each cluster is a free molecule, whose name gives the bond that breaks after a dash, or as atoms 1 and 2 of its SMILES, and one step's rate isn't a film's etch rate. The functionals' values are def2-TZVPD single points by PySCF 2.15.1, in SMD water unless another continuum is named, on B3LYP-D4's structures, which a learned potential proposed, and with B3LYP-D4's vibrations. Any CCSD(T) is Psi4 1.11's DLPNO, with MP2's correction to the basis limit and ωB97M-V's solvation. The separate reactants are the cluster alone, and the etchant with its waters, each at 1 mol/L but for water, which is pure.", "Against eight measured equilibria, ωB97M-V's net reactions are 28 kJ/mol (109%) too favourable for the four in which HF replaces a borate's OH, and 6 (47%) off on average for the rest.", "Against the NBS tables (Wagman et al., J. Phys. Chem. Ref. Data 11, Suppl. 2, 1982), ωB97M-V in SMD hydrates a lone HF 14 kJ/mol (43%) too weakly, and a water 4 kJ/mol (16%) too strongly, which by itself makes the side with HF too high."], "members": [{"member": "Si(OH)₃–H", "ωB97M-V": -122.5, "PBE0-D3(BJ)": -114.7, "r²SCAN-D4": -131.7, "LC-ωPBE-D3(BJ)": -117.7, "CCSD(T)": -122.8, "ωB97M-V in C-PCM": -127.5}, {"member": "Si(OH)₂F–H", "ωB97M-V": -115.5, "PBE0-D3(BJ)": -108.1, "r²SCAN-D4": -125.7, "LC-ωPBE-D3(BJ)": -110.0, "CCSD(T)": -116.6, "ωB97M-V in C-PCM": -120.5}, {"member": "Si(OH)F₂–H", "ωB97M-V": -105.9, "PBE0-D3(BJ)": -98.9, "r²SCAN-D4": -116.6, "LC-ωPBE-D3(BJ)": -100.0, "CCSD(T)": -108.5, "ωB97M-V in C-PCM": -110.9}, {"member": "SiF₃–H", "ωB97M-V": -96.7, "PBE0-D3(BJ)": -89.9, "r²SCAN-D4": -107.9, "LC-ωPBE-D3(BJ)": -90.4, "CCSD(T)": -99.8, "ωB97M-V in C-PCM": -102.1}], "agreement": {"margin": 4.0, "all methods": {"on_each_member's_sign": {"agree": 4, "disagree": 0}, "on_each_pair's_order": {"agree": 6, "disagree": 0}}, "PBE0-D3(BJ) against ωB97M-V": {"on_each_member's_sign": {"agree": 4, "disagree": 0}, "on_each_pair's_order": {"agree": 6, "disagree": 0}, "mean_difference": 7.25, "mean_absolute_difference_as_percent_of_the_mean_size": 6.6, "mean_absolute_difference_in_changes_between_members_as_percent_of_their_mean_size": 3.9}, "r²SCAN-D4 against ωB97M-V": {"on_each_member's_sign": {"agree": 4, "disagree": 0}, "on_each_pair's_order": {"agree": 6, "disagree": 0}, "mean_difference": -10.3, "mean_absolute_difference_as_percent_of_the_mean_size": 9.4, "mean_absolute_difference_in_changes_between_members_as_percent_of_their_mean_size": 7.5}, "LC-ωPBE-D3(BJ) against ωB97M-V": {"on_each_member's_sign": {"agree": 4, "disagree": 0}, "on_each_pair's_order": {"agree": 6, "disagree": 0}, "mean_difference": 5.62, "mean_absolute_difference_as_percent_of_the_mean_size": 5.1, "mean_absolute_difference_in_changes_between_members_as_percent_of_their_mean_size": 5.6}, "CCSD(T) against ωB97M-V": {"on_each_member's_sign": {"agree": 4, "disagree": 0}, "on_each_pair's_order": {"agree": 6, "disagree": 0}, "mean_difference": -1.77, "mean_absolute_difference_as_percent_of_the_mean_size": 1.6, "mean_absolute_difference_in_changes_between_members_as_percent_of_their_mean_size": 11.4}, "ωB97M-V in C-PCM against ωB97M-V": {"on_each_member's_sign": {"agree": 4, "disagree": 0}, "on_each_pair's_order": {"agree": 6, "disagree": 0}, "mean_difference": -5.1, "mean_absolute_difference_as_percent_of_the_mean_size": 4.6, "mean_absolute_difference_in_changes_between_members_as_percent_of_their_mean_size": 1.4}}}]}